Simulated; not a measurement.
{"formula": "CoInGa2", "space_group": "Cmcm", "property": "orbital make-up of the electronic states", "method": {"name": "r²SCAN, with Löwdin's projections of the states", "program": "our DFT code", "known_error": "In our tests on 61 crystals, our DFT code and VASP agreed within 0.05 eV on a centre and 1 point on a share nine times in ten, but another choice of orbitals often changes a share by 10 to 60% of itself, and typically moves a centre by 0.1 eV, or by 0.3 for an early metal's d and 0.7 for a metal's p."}, "notes": ["Our DFT code projects the states on free atoms' orbitals, made orthogonal by Löwdin's method, and our own script averages over energy, so counts and shares are approximate.", "A shell's centre is the mean energy of the middle 80% of its filled states, over all its element's atoms, and its marks are the means around their 10% and 90% points. Its count includes its share of the bonds, so a formally empty shell has one too.", "Energies are from the Fermi level, and states are counted down to −12 eV, or −17 for In 5s, In 5p, Ga 4s and Ga 4p. A shell may have gaps between its marks, so its centre is a mean and needn't be a level. Weight in a distant band can pull a mark far out, and the centre too.", "Densities of states are of both spins, and are converged to about 5%, except beside narrow peaks and in dips. Those at the Fermi level are averaged over about 0.1 eV, so beside a steep edge they take in its tail.", "The rest of the states lies in shells that aren't named, such as most elements' outer s, or in no orbital, as between the atoms. Most metals' empty p shells aren't projected on, so their neighbours' counts and shares take in part of that weight.", "These states are calculated without spin–orbit coupling, which would split In 5p.", "The remaining notes are on the crystal's structure and ground state.", "r²SCAN puts the magnetic metals Cr, Fe and Co too low in energy beside many of their compounds, so one that has been made can seem unstable, most of all where that element is among its competing phases."], "structure": {"cell": {"a": 3.586, "b": 9.134, "c": 7.802}, "sites": [["Co", "4c", 0, 0.2308, 0.25], ["In", "4c", 0, 0.9488, 0.25], ["Ga", "8f", 0, 0.347, 0.5484]], "relaxed_in": "r²SCAN", "starting_structure": "a calculated one from the Alexandria database"}, "values": {"filled_shells": {"Co 3d": {"electrons_per_atom": 8.0, "centre_eV": -1.57, "lower_mark_eV": -3.1, "upper_mark_eV": -0.6}, "In 5s": {"electrons_per_atom": 1.1, "centre_eV": -5.26, "lower_mark_eV": -9.5, "upper_mark_eV": -1.8}, "In 5p": {"electrons_per_atom": 1.8, "centre_eV": -4.28, "lower_mark_eV": -9.4, "upper_mark_eV": -1.1}, "Ga 4s": {"electrons_per_atom": 1.1, "centre_eV": -6.29, "lower_mark_eV": -10.3, "upper_mark_eV": -2.3}, "Ga 4p": {"electrons_per_atom": 2.1, "centre_eV": -3.98, "lower_mark_eV": -8.8, "upper_mark_eV": -0.8}}, "states_at_the_fermi_level_per_eV_per_atom": 0.37, "mean_states_per_eV_per_atom_in_ranges_from_the_fermi_level": {"−1.5 to 0 eV": 0.88, "−0.3 to 0 eV": 0.38, "0 to 0.3 eV": 0.36, "0 to 1.5 eV": 0.34}, "shares_at_the_fermi_level_percent": {"Co 3d": 47, "Ga 4p": 33, "In 5p": 9, "Ga 4s": 4, "In 5s": 4, "the rest": 4}, "states_at_the_fermi_level_per_eV_per_atom_of_its_element": {"Co 3d": 0.68, "In 5s": 0.056, "In 5p": 0.13, "Ga 4s": 0.03, "Ga 4p": 0.24}}, "ground_state": {"method": "r²SCAN", "program": "our DFT code", "energy_above_hull_meV_per_atom": 97, "magnetic_order": "none"}, "notes_on_the_results": {"notes": ["Within 1.5 eV of the Fermi level the density of states, per eV and atom and averaged over about 0.1 eV, is highest (2.02) at −1.40 eV. It stays above half of that from −2.03 to −1.18 eV, which reaches beyond those 1.5 eV. Within 1.5 eV of the Fermi level it is lowest (0.24) at +0.90 eV."]}, "run_times": {"this_property": ["Our DFT code, r²SCAN single point with density of states (8 atoms, 605 k-points, 3,600-point k-mesh for the density of states): 36 s on 16 vCPUs (AMD EPYC)."]}}